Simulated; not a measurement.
{"formula": "Rb2PbCl6", "space_group": "Fm-3m", "property": "electronic permittivity and Born charges", "method": {"name": "HSE06 perturbation theory, with the ions held, on the structure from r²SCAN+rVV10", "program": "dft", "known_error": "In our tests of HSE06 on 19 crystals without moments, the electronic permittivity was typically 2% from the measured one, and at worst 35% too low."}, "notes": ["The indices and the reflectance, at normal incidence, hold well below the gap and above the vibrations, and the polarisability is by Clausius and Mossotti's relation.", "Tensors have x along a and y in the plane of a and b, and a Born tensor is that of the atom at its site's listed position, with a row for each direction of the field.", "The structure's stability wasn't tested in HSE06.", "The values leave out spin–orbit coupling.", "The remaining notes are on the crystal's structure and ground state.", "The gap of a halide in r²SCAN+rVV10 is typically 25 to 35% too narrow, by our tests."], "caution": "Some of these results are doubtful; see the notes after them.", "values": {"electronic_permittivity": 3.06, "refractive_index": 1.75, "principal_refractive_indices": [1.749, 1.749, 1.749], "birefringence": 0.0, "reflectance_below_the_gap": 0.074, "electronic_polarisability_Å3_per_formula_unit": 25.3, "electronic_permittivity_tensor": [[3.06, 0, 0], [0, 3.06, 0], [0, 0, 3.06]], "born_charges_e": [{"site": "Rb", "mean": 1.27}, {"site": "Pb", "mean": 3.55}, {"site": "Cl", "mean": -1.01, "tensor": [[-1.52, 0, 0], [0, -0.76, 0], [0, 0, -0.76]]}]}, "structure": {"cell": {"a": 10.131}, "sites": [["Rb", "8c", 0.25, 0.25, 0.25], ["Pb", "4a", 0, 0, 0], ["Cl", "24e", 0.2499, 0, 0]], "relaxed_in": "r²SCAN+rVV10", "starting_structure": "a measured one from the Crystallography Open Database"}, "ground_state": {"method": "r²SCAN+rVV10", "program": "dft", "energy_above_hull_meV_per_atom": 0, "magnetic_order": "none"}, "notes_on_the_results": {"notes": ["Where the gap without exact exchange is narrow or closed, as it is here, HSE06's electronic permittivity can be far off. In our test on PbS, as HSE06 relaxed it, it was 24% too low."]}, "run_times": {"this_property": ["HSE06 single point (9 atoms, 3×3×3 k-mesh): 18 s on 16 vCPUs (Intel Xeon).", "HSE06 DFPT permittivity and Born charges with their ground state (9 atoms, 3×3×3 k-mesh, further k-points of its own for the field's response): 19 s on 16 vCPUs (AMD EPYC).", "Together these used 9.9 vCPU-minutes."]}}